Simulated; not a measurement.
{"formula": "TiVMn2As4", "space_group": "P2/m", "property": "magnetic ground state among collinear orders", "method": {"name": "r²SCAN", "program": "dft", "known_error": "On metals of V to Ni other than oxides and halides in our tests, it told rightly whether a magnet has a net moment or is an antiferromagnet in 82 of 96, made strong magnets' net moments 14% too large on average, and gave moments to 13 of 22 that have no magnetic order. Its competing phases and elements may have used any of our builds. Put on one zero, their energies agreed within 0.13 meV per atom in nine of ten, but about one magnetic run in fifty ended in another state."}, "notes": ["The moments are spins alone, and a site's is that within a sphere whose radius is about 0.4 of its atom's shortest bond.", "A label such as Mn1 counts that element's sites, in the structure's order.", "The polarisation is averaged over about 0.1 eV.", "Moments that are too large can reverse the polarisation's sign, as they do in iron.", "In our tests r²SCAN made most magnetic metals' net moments too large, a few by over half. A weak moment can be several times too large, and even a large one may not be real."], "caution": "Some of these results are doubtful; see the notes after them.", "values": {"magnetic_order": "ferromagnetic", "kind_of_order_is_decided_in_this_method": true, "net_moment_μB_per_formula_unit": 9.62, "magnetisation_T": 0.81, "site_moments_μB": {"Ti": 0.37, "V": 1.69, "Mn1": 3.75, "Mn2": 3.74, "As1": -0.14, "As2": -0.11}, "spin_polarisation_at_fermi_level_percent": 21, "list_of_orders": [{"order": "parallel spins", "energy_meV_per_magnetic_atom": 0}, {"order": "spins opposed in none of the Mn2–V pairs at 2.96 Å, none of the V–V pairs at 3.60 Å and half of the Mn1–V pairs at 3.71 Å", "energy_meV_per_magnetic_atom": 51}, {"order": "Mn opposed to V (spins opposed in all of the Mn2–V pairs at 2.96 Å, none of the V–V pairs at 3.60 Å and all of the Mn1–V pairs at 3.71 Å)", "energy_meV_per_magnetic_atom": 76}]}, "structure": {"cell": {"a": 5.919, "b": 3.605, "c": 6.491, "beta": 90.32}, "sites": [["Ti", "1a", 0, 0, 0], ["V", "1h", 0.5, 0.5, 0.5], ["Mn", "1d", 0.5, 0, 0], ["Mn", "1f", 0, 0.5, 0.5], ["As", "2m", 0.2514, 0, 0.6687], ["As", "2n", 0.2543, 0.5, 0.1724]], "relaxed_in": "r²SCAN", "starting_structure": "a calculated one from the Materials Project"}, "ground_state": {"method": "r²SCAN", "program": "dft", "energy_above_hull_meV_per_atom": 25}, "notes_on_the_results": {"notes": ["By their coarse meshes of k-points, the list's energies can be several meV off.", "This is the lowest state found from 17 collinear starts. The list's distances and energies, per V or Mn atom, are from rougher runs with fewer k-points, on the structure relaxed from parallel spins. With the two compared states relaxed and with the full k-points, the best other state lies 23 meV per V or Mn atom higher. The list leaves out further states, from +77 up.", "The best other state, which lay at +51 meV per V or Mn atom in the rougher runs, has relaxed into a structure that differs from the ground state's by a strain of up to 1.2% and shifts of up to 0.16 Å. A start with parallel spins that is relaxed from there reaches no clearly lower form."]}}